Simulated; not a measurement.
{"formula": "Pb2Mn3(HPO4)2(PO4)2", "space_group": "P2_1/c", "property": "band gap and magnetic moments under pressure", "method": {"name": "r²SCAN+U (U = 1.7 eV on Mn), from cells of slightly less and more volume with the shape and atoms relaxed, at 0 K", "program": "dft", "known_error": "In our tests of r²SCAN on nine mostly stiff crystals without moments, the gap's dE/d ln V was on average 1.0 eV from the measured one and its dE/dP 7 meV per GPa, though a soft crystal's error per GPa can be many times that, and those tests say nothing of a magnet's slopes."}, "notes": ["The slopes leave out spin–orbit coupling, which can change them.", "The remaining notes are on the crystal's structure and ground state.", "In our tests on oxides of divalent Mn or Ni, the gap in r²SCAN with a U was mostly too narrow, by up to 1.8 eV.", "With spin–orbit coupling a gap in r²SCAN+U is usually too narrow, so it needn't be nearer the real one than the gap without.", "r²SCAN+U can choose the wrong magnetic order, or give one to a crystal that really has none."], "caution": "Some of these results are doubtful; see the notes after them.", "structure": {"cell": {"a": 7.949, "b": 8.927, "c": 9.6, "beta": 100.9}, "sites": [["Pb", "4e", 0.4085, 0.0253, 0.2532], ["Mn", "2a", 0, 0, 0], ["Mn", "4e", 0.1063, 0.6377, 0.0923], ["H", "4e", 0.3976, 0.1722, 0.9285], ["P", "4e", 0.1414, 0.2051, 0.7314], ["P", "4e", 0.3418, 0.7047, 0.4338], ["O", "4e", 0.0489, 0.181, 0.8566], ["O", "4e", 0.0748, 0.0975, 0.6081], ["O", "4e", 0.1144, 0.1299, 0.1825], ["O", "4e", 0.2499, 0.6073, 0.5283], ["O", "4e", 0.2932, 0.6701, 0.2764], ["O", "4e", 0.317, 0.6307, 0.9706], ["O", "4e", 0.3377, 0.186, 0.7821], ["O", "4e", 0.4604, 0.1654, 0.0347]], "relaxed_in": "r²SCAN+U (U = 1.7 eV on Mn)", "starting_structure": "a measured one from the Crystallography Open Database"}, "values": {"gap_slope_with_pressure_meV_per_GPa": null, "gap_slope_with_log_volume_eV": null, "least_direct_gap_slope_with_log_volume_eV": null, "log_moment_slope_with_log_volume": 0.04, "hydrostatic_bulk_modulus_GPa": 56.2}, "ground_state": {"method": "r²SCAN+U", "program": "dft", "energy_above_hull_meV_per_atom": 0, "band_gap_eV": 3.81, "band_gap_with_spin_orbit_eV": 3.23, "magnetic_order": "antiferromagnetic"}, "notes_on_the_results": {"notes": ["With 2% less and more volume (steps of 0.02 in ln V), and the shape and atoms relaxed, in the same magnetic order, the pressure changes by +1.21 and −1.04 GPa, which is a bulk modulus of 56.2 GPa. Each 1% of volume changes a by 0.50%, b by 0.48% and c by −0.01%, and the angles too.", "The r²SCAN+U gap changes by −23 meV when squeezed and by +5 meV when stretched. Those make no single slope. The squeezed side alone gives a dE/d ln V of 1.13 eV and the stretched side 0.24, and neither counts as a result.", "The least direct gap changes by −29 meV when squeezed and by +8 meV when stretched. Those make no single slope. The squeezed side alone gives a dE/d ln V of 1.47 eV and the stretched side 0.40, and neither counts as a result.", "The integral of the spin density's size, which is 0.55 μB per atom, changes by −0.08% when squeezed and by +0.08% when stretched, so d ln m/d ln V is 0.04.", "The remaining notes are on the crystal's structure and ground state.", "In rougher runs, whose k-points may differ, another magnetic order lies only 2.8 meV per Mn above the one that is given, and has a gap in r²SCAN+U that is about 0.4 eV narrower.", "The ground state's band edges weren't searched for again with spin–orbit coupling, so its gap with that may be too wide."]}, "run_times": {"this_property": ["r²SCAN+U relaxation in a fixed cell, 9 runs (54 atoms, 60 k-points, spin-polarised): from 4.0 min (6 steps) to 9.0 min (8 steps) on 16 vCPUs (Intel Xeon), summing to 48 min.", "r²SCAN+U single point with band energies, 3 runs (54 atoms, 60 k-points, spin-polarised): from 2.5 min (bands at 70 k-points) to 3.9 min (bands at 71 k-points) on 16 vCPUs (Intel Xeon), summing to 9.6 min.", "Together these used 15 vCPU-hours."]}}